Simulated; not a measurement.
{"formula": "SrNiGe3", "space_group": "I4mm", "property": "dilute substitutional solute", "of": {"solute": "Ag"}, "method": {"name": "r²SCAN supercell, relaxed in a fixed cell and corrected for its strain", "program": "dft", "known_error": "In pure non-magnetic metals, plain r²SCAN missed 22 measured heats of solution by 0.13 eV on average and up to 0.5, 32 changes of volume by 0.6 Å³ and up to 3.8, with transition metals' the worst, and 18 bindings with a vacancy by 0.07 eV and up to 0.2, and all three heats at saturation were 0.3 to 0.7 eV too high; no compound was checked."}, "notes": ["One atom of Ag took the place of one of Ni or Ge or Sr in a supercell of 50 atoms that repeats every 9.8 Å, and the atoms were relaxed in the fixed cell. Each of four unlike sites was calculated.", "An element's sites are numbered in the order in which the structure lists them."], "values": {"replaces": "Ni", "heat_of_solution_from_its_element_eV": 0.38, "chemical_potential_of_the_replaced_atom_for_that_heat_from_its_element_eV": -0.6, "heat_of_solution_at_saturation_eV": 0.48, "change_of_volume_Å3_per_solute_atom": 14.2}, "structure": {"cell": {"a": 4.364, "c": 9.976}, "sites": [["Sr", "2a", 0, 0, 0], ["Ni", "2a", 0, 0, 0.3484], ["Ge", "2a", 0, 0, 0.586], ["Ge", "4b", 0, 0.5, 0.249]], "relaxed_in": "r²SCAN", "starting_structure": "a calculated one from the Open Quantum Materials Database"}, "ground_state": {"method": "r²SCAN", "program": "dft", "energy_above_hull_meV_per_atom": 0, "magnetic_order": "none"}, "notes_on_the_results": {"notes": ["Its heat of solution on Ni is 0.38 eV, counted from fcc Ag (space group Fm-3m). That is for the growth of the host that favours the solute most, with a chemical potential, counted from the element at 0 K, of −0.60 eV for Ni, in equilibrium with elemental Ge and solid SrGe₂ from the Materials Project. The heat would be 0.70 eV on Ge2, 0.71 eV on Ge1 and 1.79 eV on Sr, in the growth that favours each. So those differences needn't be site preferences. The Ag prefers the site of Ni to that of Ge2 by 0.44 eV where the host is grown poorest in Ni, the site of Ni to that of Ge2 by 0.20 eV where it is poorest in Ge, and the site of Ni to that of Ge2 by 0.37 eV where it is poorest in Sr. At saturation the heat on Ni is 0.48 eV, with chemical potentials, counted from the elements at 0 K, of −0.03 eV for Ag and −0.53 eV for Ni, in equilibrium with elemental Ge, solid NiGe from the Materials Project and solid Sr₂AgGe₃ from OQMD. That heat depends on how stable solid Sr₂AgGe₃ really is, for which only a predicted structure was used. The higher the heat at saturation, the less dissolves.", "With the Ag on Ni, relaxing moves the nearest atoms: 5 Ge by 0.19 Å outwards on average. The Ag ends 0.08 Å off the site, and as nearest neighbours has 5 Ge at 2.56 to 2.61 Å. By the cell's stress and the host's bulk modulus, each atom of Ag would swell the crystal by 14.2 Å³, or 75% of a mean atom's volume. For the fixed cell's strain, 0.04 eV has been taken off its energy there. For a large misfit, larger cells changed the heats by up to 0.2 eV in our three tests, and may change them by more. The Ag has next to no moment.", "On Ge2 the Ag would change the volume by +3.3 Å³, and has 2 Ni at 2.62 Å and 6 Ge at 2.71 to 3.04 Å. On Ge1 it would change the volume by +4.3 Å³, and has 1 Ni at 2.66 Å and 4 Ge at 2.73 Å. On Sr it would change the volume by −2.1 Å³, ends 1.12 Å off the site, and has 4 Ge at 2.65 to 2.90 Å and 2 Ni at 2.77 Å.", "No site between the atoms was calculated. Each cell was relaxed again after the Ag had been pushed 0.3 Å off its place, so that no symmetry could hold it. That gained no more than 0.02 eV. A lower form may still have been missed. Zero-point motion and the entropy of vibrations are left out."]}, "run_times": {"this_property": ["Choice of a supercell: 3 s on 16 vCPUs (AMD EPYC).", "r²SCAN single point, 11 runs: from 16 s (5 atoms, 1,500 k-points) to 4.6 min (50 atoms, 150 k-points) on 16 vCPUs, summing to 23 min.", "r²SCAN relaxation in a fixed cell, 12 runs (50 atoms, 18 k-points): from 50 s (4 steps) to 2.1 min (10 steps) on 16 vCPUs (AMD EPYC), summing to 14 min.", "Together these used 9.9 vCPU-hours.", "Its runs, timed or not, include those on the perfect crystal, but not any shared ones behind its elements' energies and its competing phases."]}}